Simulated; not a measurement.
{"step": "SiBr2N(CH3)2* → SiBrN(CH3)2* + Br*", "face": "Mo₅Si₃(110)", "about": "Part of a network of reactions for the thermal atomic layer deposition of Mo5Si3 on itself. The slab was cut from the crystal at rev-vdW-DF2's lattice (a = 9.661, c = 4.905 Å), and is 6.8 Å thick, with its lowest 39% of atoms held and Si outermost. In rev-vdW-DF2 it had the lowest surface energy of 18 endings of 3 low-index faces that aren't polar, each in its smallest cell, at chemical potentials midway between those of the film's equilibria with its two neighbouring solids. In rev-vdW-DF2's tests of this slab with Cl, CO and an adatom, a finer k-mesh than the energies' moved an energy of adsorption by up to 0.01 eV (0.7%), a wider cell (where the site was the same) by 0.010 eV (0.5%), and more held layers by 0.11 eV (5.8%), where the percentages are of those energies' mean size.", "method": "Plane-wave PAW DFT in our DFT code. rev-vdW-DF2 made the structures and vibrations, from starts that learned potentials proposed, and r²SCAN+rVV10, optB88-vdW and RPBE are single points on those structures. optB88-vdW is close kin to rev-vdW-DF2, so their agreement shows little, and RPBE has no dispersion, so it binds large fragments too weakly. A star marks what is adsorbed. Each fragment is alone in its cell on a clean face, where a film that grows is crowded and rough. Energies are electronic, with no zero-point energy unless they say so. The slab is Mo30Si24, with its lowest 21 atoms held, in a cell of 1.01 nm² by 25 Å, with a dipole correction. Its k-mesh is 2×2 shifted for structures and 3×3 for energies, which are extrapolated from a Gaussian smearing of 0.2 eV. Each energy had a search for lower electronic states. rev-vdW-DF2's also tested for a magnet, and the other methods have spin only where it found one. Wavenumbers are with the slab held still, so by the reduced mass the stretch of a bond to one of its atoms is too low, by up to about half where that atom is much the lighter. Reactants and products are each at their lowest found, and apart, from runs that aren't among those timed here. Atoms count as bonded within 1.22 times the sum of their covalent radii plus 0.1 Å, and hollows of different stacking aren't told apart.", "search": "The learned potential PET-MAD began 18 scans and 40 guesses with the bonds half made, and refined the lowest, which it also tried at 24 other places. Another learned potential climbed from 32 copies of the lowest tops. DFT tried 4 of the lowest paths, and a lower one may exist. Moves between sites and conformers are taken to be faster than the step. One calculator jumped between all these structures, which is the likely cause of any warning on its trajectory's energy.", "known_errors": ["Against 15 barriers of small molecules on Ru, Rh, Ir and NiAl, derived from measurements (three are those of functionals that match molecular beams, one of them RPBE), the mean absolute error was 0.41 eV (46% of the mean size) in rev-vdW-DF2, 0.50 (55%) in r²SCAN+rVV10, 0.35 (39%) in optB88-vdW and 0.16 (18%) in RPBE. On average rev-vdW-DF2 put the 7 from the gas 0.56 eV (77%) too low, the 5 splittings on the surface 0.29 eV (31%) too low and the 3 recombinations 0.28 eV (22%) too high. In rev-vdW-DF2, 29 differences between them of over 0.2 eV (0.87 on average) were 58% off, and 86% had the right sign. So rev-vdW-DF2 missed our pass mark (0.2 eV and 25%, with differences under 50% off and 85% right in sign). RPBE met it. Trends between faces are barely tested. No measured case had a halogen, a precursor or a large ligand, or was on Mo or a silicide.", "A random 162 steps were searched again on PET-MAD alone, about three times as hard and from another seed. In rev-vdW-DF2 its top was over 0.1 eV lower (about 14% of a typical barrier) in 24, and that much higher in 11. Only 10 of the lower ones were converged saddles that lead to the products, and those were at most 0.5 eV lower.", "As a test of the program alone, VASP made r²SCAN+rVV10 single points on the same structures for 1099 steps of smaller fragments without spin. Its barriers differed from our DFT code's by a mean 0.004 eV (0.6% of their mean size), and by at most 0.03."], "outcome": "The top is a saddle that was converged on DFT's forces, with a negative curvature along its mode. DFT relaxations from its two sides gave the structures before and after it. Those could stop at 0.05 eV/Å, so either may be a shelf and no true minimum.", "top_above_the_reactants_eV": {"rev-vdW-DF2": 0.27, "r²SCAN+rVV10": 0.31, "optB88-vdW": 0.31, "RPBE": 0.25, "range": "0.06 eV, 21% of their mean size (0.04 eV without RPBE)"}, "reaction_energy_eV": {"rev-vdW-DF2": -0.7, "r²SCAN+rVV10": -0.73, "optB88-vdW": -0.69, "RPBE": -0.86, "range": "0.17 eV, 23% of their mean size (0.04 eV without RPBE)", "signs": "agree"}, "rates": {"about": "By transition-state theory, at kT/h over the highest in free energy of the top and the two sides, with no tunnelling, diffusion or count of equivalent paths. Where two fragments meet, a constant is per site, and is to be multiplied by both coverages. The adsorbate's atoms vibrate harmonically on a rigid slab, with imaginary modes and those under 50 cm⁻¹ raised to that, which understates the entropy of what is loosely bound.", "°C": [200, 300, 400], "forward": {"rev-vdW-DF2_zero_point_change_to_the_top_eV": -0.02, "rev-vdW-DF2_prefactor_over_the_top_at_300_°C_per_s": "7.8e+12", "log10_rate_constant_per_s": {"rev-vdW-DF2": [10.2, 10.7, 11.1], "r²SCAN+rVV10": [9.8, 10.4, 10.8], "optB88-vdW": [9.8, 10.4, 10.8], "RPBE": [10.5, 10.9, 11.3], "range": [0.7, 0.5, 0.5], "range_without_RPBE": [0.4, 0.3, 0.3]}}, "backward": {"rev-vdW-DF2_zero_point_change_to_the_top_eV": 0.03, "rev-vdW-DF2_prefactor_over_the_top_at_300_°C_per_s": "2.6e+11", "log10_rate_constant_per_s": {"rev-vdW-DF2": [0.8, 2.6, 3.9], "r²SCAN+rVV10": [0.1, 2.1, 3.4], "optB88-vdW": [0.5, 2.4, 3.7], "RPBE": [-0.7, 1.4, 2.9], "range": [1.5, 1.2, 1.0], "range_without_RPBE": [0.7, 0.5, 0.5]}}}, "in_rev-vdW-DF2": {"apart": {"SiBr2N(CH3)2*": "N to 1 Mo; Si to 2 Mo", "Br*": "Br to 2 Mo", "SiBrN(CH3)2*": "Si to 2 Mo"}, "along_the_path": {"before": {"eV_against_the_top_on_the_structures_mesh": -0.24, "parting_Si10–Br11_Å": 2.33, "bonded": "N to 1 Mo; Si to 2 Mo"}, "top": {"eV_against_the_top_on_the_structures_mesh": 0.0, "parting_Si10–Br11_Å": 2.83, "bonded": "N to 1 Mo; Si to 2 Mo; Br to 1 Si"}, "after": {"eV_against_the_top_on_the_structures_mesh": -0.21, "parting_Si10–Br11_Å": 4.01, "bonded": "N to 1 Mo; Si to 2 Mo and 1 Si; Br to 1 Si"}}, "at_the_top": {"bonds_to_the_slab_Å": {"N5–Mo(s)": [2.6], "Si10–Mo(s)": [2.38, 2.94], "Br11–Si(s)": [2.54]}, "own_bonds_Å": {"C1–N5": 1.48, "N5–C6": 1.48, "N5–Si10": 1.79, "Si10–Br11": 2.83, "Si10–Br12": 2.27}, "bader_charge_e": -0.43, "bader_charges_e": {"C1": 0.3, "N5": -1.38, "C6": 0.29, "Si10": 1.41, "Br11": -0.53, "Br12": -0.65}, "work_function_eV": {"clean": 4.92, "with_it": 4.48}, "d_band_centre_of_the_bonded_atoms_when_clean_eV": -0.32, "largest_move_of_a_slab_atom_Å": 0.27, "wavenumbers_cm-1": "71i 35 49 58 78 112 116 145 162 199 224 272 295 311 374 409 460 618 905 1005 1067 1097 1122 1211 1382 1405 1410 1426 1431 1444 2906 2926 2969 2985 3007 3039", "structure_Å": "C1 0.00 0.00 2.72; H2 1.01 0.43 2.72; H3 -0.72 0.77 2.41; H4 -0.25 -0.34 3.74; N5 -0.03 -1.15 1.79; C6 0.98 -2.14 2.23; H7 0.80 -2.40 3.28; H8 1.99 -1.70 2.13; H9 0.93 -3.05 1.62; Si10 -1.60 -1.84 1.29; Br11 -1.76 -4.40 2.49; Br12 -3.13 -0.90 2.68; Mo(s) 0.12 -0.60 -0.75; Mo(s) -1.80 -2.60 -0.96; Si(s) -2.25 -4.95 0.06"}}, "run_times": ["a search for a fragment's poses with the learned potential PET-MAD (66 atoms): 735 s on 16 vCPUs (Intel Xeon).", "a search for a step's saddles with the learned potential PET-MAD (66 atoms): 584 s on 16 vCPUs (AMD EPYC).", "rev-vdW-DF2 search for a saddle and its ends in our DFT code, with the learned potential PET-MAD choosing the steps, 2 runs (66 atoms): 422 to 494 s each on 16 vCPUs (AMD EPYC, Intel Xeon).", "rev-vdW-DF2 relaxation of a slab in our DFT code (54 atoms): 20 s on 16 vCPUs (AMD EPYC).", "rev-vdW-DF2 single point on a slab in our DFT code, with a search for lower electronic states, 3 runs (54 to 66 atoms): 17 to 241 s each on 16 vCPUs (AMD EPYC, Intel Xeon).", "r²SCAN+rVV10 single point on a slab in our DFT code, with a search for lower electronic states, 2 runs (54 to 66 atoms): 51 to 91 s each on 16 vCPUs (AMD EPYC).", "optB88-vdW single point on a slab in our DFT code, with a search for lower electronic states, 2 runs (54 to 66 atoms): 41 to 43 s each on 16 vCPUs (AMD EPYC, Intel Xeon).", "RPBE single point on a slab in our DFT code, with a search for lower electronic states, 2 runs (54 to 66 atoms): 27 to 41 s each on 16 vCPUs (AMD EPYC, Intel Xeon).", "searches for saddles and their ends with a learned potential, and not DFT (66 atoms): 24 s on one shared H100.", "rev-vdW-DF2 force constants of an adsorbate by finite differences in our DFT code, 2 runs (66 atoms): 292 to 1,174 s each on 16 vCPUs (AMD EPYC, Intel Xeon)."]}